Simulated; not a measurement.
{"formula": "La2Bi", "space_group": "I4/mmm", "property": "vacancy", "of": {"defect": "Bi vacancy", "charge": 0}, "method": {"name": "r²SCAN+rVV10 supercell, relaxed in a fixed cell", "program": "dft", "known_error": "In 25 pure metals the vacancy's energy was 0.3 eV from the measured one on average and up to 1.1 eV off; no alloy or metallic compound was checked, and of magnetic compounds only two oxides, whose O vacancies were 0.3 and 0.9 eV too high."}, "notes": ["It is in a ferromagnetic supercell of 48 atoms that repeats every 9.3 Å.", "In the compound the chemical potential of Bi is at most its element's, and wherever it is lower, the vacancy costs less by as much.", "The values leave out spin–orbit coupling."], "caution": "The crystal's structure or ground state is in some doubt; see the notes after the results.", "values": {"formation_energy_with_its_atom_put_in_its_element_eV": 4.32, "the_same_with_no_atom_moved_eV": 4.36, "element_as": "rhombohedral Bi (space group R-3m)", "change_of_net_moment_muB": -4.3}, "structure": {"cell": {"a": 4.661, "c": 18.698}, "sites": [["La", "4c", 0, 0.5, 0], ["La", "4e", 0, 0, 0.1815], ["Bi", "4e", 0, 0, 0.3636]], "relaxed_in": "r²SCAN+rVV10", "starting_structure": "a calculated one from the Materials Project"}, "ground_state": {"method": "r²SCAN+rVV10", "program": "dft", "energy_above_hull_meV_per_atom": 0, "magnetic_order": "ferromagnetic"}, "notes_on_the_results": {"notes": ["Relaxing moves the nearest atoms: 9 La by between 0.10 Å inwards and 0.01 Å outwards.", "A learned potential (PET-OMat) gave DFT its first guess, and found no other low minimum by pushing the atoms around this vacancy.", "The remaining notes are on the crystal's structure and ground state.", "DFT often gives a metal weak moments that the real one lacks, so this one's may not be real."]}, "run_times": {"this_property": ["The learned potential PET-OMat, relaxations of a supercell with a vacancy (47 atoms, 1 defect position): 34 s on 16 vCPUs (AMD EPYC).", "r²SCAN+rVV10 relaxation in a fixed cell, 2 runs (9 k-points, spin-polarised): 98 s (48 atoms, 4 steps) and 3.5 min (47 atoms, 5 steps) on 16 vCPUs (AMD EPYC).", "r²SCAN+rVV10 single point, 3 runs (spin-polarised): from 19 s (6 atoms, 800 k-points) to 15 min (47 atoms, 100 k-points) on 16 vCPUs (AMD EPYC), summing to 18 min.", "r²SCAN+rVV10 single point (6 atoms, 72 k-points, spin-polarised): 16 s on 4 vCPUs (AMD EPYC).", "Together these used 6.2 vCPU-hours.", "Its runs, timed or not, include those on the perfect crystal, but not any shared ones behind its element's energy."]}}